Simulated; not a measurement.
{"formula": "Pd6In2B", "space_group": "Fm-3m", "property": "electric field gradients and quadrupole couplings", "method": {"name": "r²SCAN", "program": "our DFT code", "known_error": "In our tests on 74 crystals, 83 quadrupole couplings of various elements lay typically 10% from the measured ones, and within 25% four times in five, though small ones can be far off."}, "notes": ["The gradients are for atoms at rest. Vzz is the tensor's principal value of largest size. A coupling is the size of eQVzz/h, for the isotope's tabulated quadrupole moment Q (Stone, IAEA, INDC(NDS)-0833, 2021).", "Spin–orbit coupling is left out, which can move the gradients at and beside In. In our tests it moved some heavy elements' by next to nothing, and Bi's in Bi₂Se₃ by over half.", "The gradient at Pd is what is left of large parts that cancel. In our repeats of gradients over 0.3 × 10²¹ V/m² that passed our other checks, our DFT code's and VASP's sizes differed by over a quarter at 3 of 36 sites of Pd and 12 of 55 of Pt."], "values": {"sites": {"Pd": {"Vzz_1e21_V_per_m2": -3.04, "asymmetry": 0.0, "Vzz_axis": "along ⟨100⟩ (towards a neighbouring B)", "isotope": "105Pd", "quadrupole_coupling_size_MHz": 48.6, "highest_NQR_line_MHz": 14.6}, "In": {"Vzz_1e21_V_per_m2": 0.0}, "B": {"Vzz_1e21_V_per_m2": 0.0}}}, "structure": {"cell": {"a": 8.168}, "sites": [["Pd", "24e", 0.2544, 0, 0], ["In", "8c", 0.25, 0.25, 0.25], ["B", "4a", 0, 0, 0]], "relaxed_in": "r²SCAN", "starting_structure": "a calculated one from the Alexandria database"}, "ground_state": {"method": "r²SCAN", "program": "our DFT code", "energy_above_hull_meV_per_atom": 0, "magnetic_order": "none"}, "notes_on_the_results": {"notes": ["Among the atoms of Pd, Vzz lies along 3 different directions.", "By Löwdin's projections, Pd's d orbitals hold 9.30 electrons, and dxy + dx²−y² − (dxz + dyz)/2 − dz² is +0.17, with z along the axis of Vzz. These counts move charge from anions to cations, so they compare only between sites with like neighbours, and to about 0.03 electron. A positive imbalance makes Vzz more positive, but uneven p orbitals, which aren't counted, often outweigh it."]}, "run_times": {"this_property": ["Our DFT code, r²SCAN single point with electric field gradients, 2 runs (9 atoms): 11 s (11×11×11 k-mesh) and 19 s (14×14×14 k-mesh) on 4 vCPUs (AMD EPYC).", "Our DFT code, r²SCAN single point (9 atoms, 9×9×9 k-mesh): 12 s on 4 vCPUs (AMD EPYC).", "Together these used 2.8 vCPU-minutes."]}}